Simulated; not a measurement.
{"formula": "Zn3BeS4", "space_group": "I-42m", "property": "vacancy", "of": {"defect": "Zn vacancy", "site": ["Zn", "2a", 0, 0, 0], "charge": 0}, "method": {"name": "r²SCAN supercell, relaxed in a fixed cell", "program": "dft", "known_error": "In 25 pure metals the vacancy's energy was 0.3 eV from the measured one on average and up to 1.1 eV off, and five vacancies other than O's in compounds with a gap were 0.2 to 1.1 eV too low; no alloy or metallic compound was checked, and of magnetic compounds only two oxides, whose O vacancies were 0.3 and 0.9 eV too high."}, "notes": ["It is in a supercell of 64 atoms that repeats every 10.5 Å.", "In the compound the chemical potential of Zn is at most its element's, and wherever it is lower, the vacancy costs less by as much.", "Only the neutral defect was calculated, though in a crystal with a gap a charged one may cost less.", "An element's sites are numbered in the order in which the structure lists them.", "The remaining notes are on the crystal's structure and ground state.", "The gap in r²SCAN is typically 20 to 30% too narrow, by our tests."], "caution": "Some of these results are doubtful; see the notes after them.", "values": {"formation_energy_with_its_atom_put_in_its_element_eV": 4.64, "the_same_with_no_atom_moved_eV": 4.77, "element_as": "hcp Zn (space group P6_3/mmc)", "change_of_net_moment_muB": null}, "structure": {"cell": {"a": 5.262, "c": 10.485}, "sites": [["Zn", "2a", 0, 0, 0], ["Zn", "4d", 0, 0.5, 0.25], ["Be", "2b", 0, 0, 0.5], ["S", "8i", 0.2329, 0.2329, 0.382]], "relaxed_in": "r²SCAN", "starting_structure": "a calculated one from the Alexandria database"}, "ground_state": {"method": "r²SCAN", "program": "dft", "energy_above_hull_meV_per_atom": 12, "magnetic_order": "none"}, "notes_on_the_results": {"notes": ["Of the sites that DFT relaxed, the cheapest is Zn1.", "Relaxing moves the nearest atoms: 4 S by 0.01 Å inwards.", "It has a moment of 1.74 μB. This cell's electrons don't divide between the spins in whole numbers, as a lone defect's would, so its moment is unsure. The crystal's gap in r²SCAN is 3.37 eV, and the vacancy leaves 2.0 empty states about 0.1 eV above the valence band.", "A learned potential (PET-OMat) gave DFT its first guesses, and found no other low minimum by pushing the atoms around this vacancy. Four further starting structures for DFT had a new bond between two of the vacancy's anions. Those gave no clearly lower form. Also relaxed: Zn2 from its first guess, 0.03 eV higher (its largest move is Zn's 0.08 Å); Zn2 from a starting structure with bonded anions, 0.03 eV higher (its largest move is S's 1.08 Å and its shortest new contact is S–S at 2.13 Å); Zn1 from a starting structure with bonded anions, 0.26 eV higher (its largest move is S's 0.93 Å and its shortest new contact is S–S at 2.13 Å); Zn2 from a starting structure with bonded anions, 0.32 eV higher; Zn1 from a starting structure with bonded anions, 0.34 eV higher. A hybrid might put the form with bonded anions lowest, since a functional without exact exchange favours holes that are spread out. HSE with 34.5% exact exchange and spin–orbit coupling puts the Te–Te pair of CdTe's Cd vacancy 0.52 eV under the tetrahedral form (Kavanagh et al., arXiv:2103.00984)."]}, "run_times": {"this_property": ["The learned potential PET-OMat, relaxations of a supercell with a vacancy (63 atoms, 2 defect positions): 30 s on 16 vCPUs (AMD EPYC).", "r²SCAN relaxation in a fixed cell, 9 runs (9 k-points): from 16 s (63 atoms, 4 steps) to 37 s (63 atoms, 7 steps) on 16 vCPUs (AMD EPYC), summing to 3.8 min.", "r²SCAN single point, 21 runs (63 atoms): from 21 s to 40 s (both of those: 9 k-points, spin-polarised) on 16 vCPUs (AMD EPYC), summing to 10 min.", "r²SCAN single point, 2 runs (8 atoms): 5 s (72 k-points) and 8 s (128 k-points) on 4 vCPUs (AMD EPYC).", "Together these used 3.9 vCPU-hours.", "Its runs, timed or not, include those on the perfect crystal, but not any shared ones behind its element's energy."]}}